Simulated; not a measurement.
{"formula": "FePdSbO6", "space_group": "P-31c", "property": "refractive index and optical absorption", "method": {"name": "r²SCAN+U by independent particles, moved to HSE06's gap, without excitons, local fields, phonons or spin–orbit coupling", "program": "dft", "known_error": "We have no test on magnets, and in our tests on 54 other crystals with direct gaps over 1.2 eV, it missed the refractive index measured below the gap by 3% on average."}, "notes": ["In a magnet one shift for all transitions is crude, and those within an ion's own shell, which colour many such crystals, are missing. If p, d or f levels of Sb form a band edge, spin–orbit coupling mixes them, which can brighten a weak or forbidden transition, though not one that parity forbids.", "The onsets share the error of HSE06's gap. In our tests on 44 magnetic insulators of 3d metals, HSE06 missed the measured gap, mostly an edge of absorption, by 0.7 eV on average, and was usually too wide.", "The remaining notes are on the crystal's structure and ground state.", "In our tests on oxides, the gap in r²SCAN with a U missed measured ones by 0.5 eV on average, and was about as often too wide as too narrow.", "r²SCAN+U can choose the wrong magnetic order, or give one to a crystal that really has none."], "values": {"refractive_index_at_long_wavelengths": 2.48, "electronic_permittivity": 6.13, "refractive_index_at_589_nm": 2.66, "refractive_index_at_589_nm_by_polarisation": {"across c": 2.71, "along c": 2.55}, "birefringence_at_long_wavelengths": 0.151, "birefringence_at_589_nm": 0.163, "abbe_number": 9.3, "onset_of_direct_absorption_at_1_per_μm_eV": 2.91, "onset_above_band_gap_eV": 0.15, "onset_of_direct_absorption_at_10_per_μm_eV": 3.17, "direct_absorption_at_589_nm_per_μm": 0, "efficiency_of_an_ideal_solar_cell_0.5_μm_thick_by_direct_absorption_percent": 5.5}, "structure": {"cell": {"a": 5.09, "c": 8.726}, "sites": [["Fe", "2b", 0, 0, 0], ["Pd", "2c", "1/3", "2/3", 0.25], ["Sb", "2d", "2/3", "1/3", 0.25], ["O", "12i", 0.001, 0.3402, 0.6275]], "relaxed_in": "r²SCAN+U (U = 2.5 eV on Fe)", "starting_structure": "a calculated one from the Alexandria database"}, "ground_state": {"method": "r²SCAN+U", "program": "dft", "energy_above_hull_meV_per_atom": 60, "magnetic_order": "antiferromagnetic"}, "notes_on_the_results": {"notes": ["Every transition is moved up by 1.24 eV, which makes the least direct gap 2.82 eV, as in HSE06. The band gap in HSE06 is 2.76 eV, and without phonons nothing is absorbed between the two.", "The transition across r²SCAN+U's least direct gap, at L, is weak: its Kane energy 2|p|²/m is 0.01 eV, as a mean over polarisations. The first transition at that point whose mean Kane energy is 1 eV or more lies 1.94 eV higher.", "The polarisations' onsets lie close together: their spread, from where one reaches 1 per μm to where all do, is 0.08 eV.", "Up to 10 eV, the mean ε₂, smoothed, has peaks of 7.7 at 4.9 eV and 8.5 at 6.2 eV.", "Sunlight (AM1.5G) offers 3.4 mA/cm² above the band gap of 2.76 eV, of which a film 500 nm thick on a mirror, with no reflection at its front, absorbs 2.4 by direct transitions. With only the radiative loss of a perfect absorber with that gap, a film's efficiency would be 5.5%."]}, "run_times": {"this_property": ["HSE06 single point with band energies (18 atoms, 48 k-points, bands at 3 k-points, spin-polarised): 49 s on 16 vCPUs (AMD EPYC).", "r²SCAN+U single point with independent-particle optics, 2 runs (18 atoms, 320 k-points, spin-polarised): 33 s (1 k-point for the optics, 45 empty bands) and 12 min (67 empty bands) on 16 vCPUs (AMD EPYC).", "Together these used 3.5 vCPU-hours."]}}